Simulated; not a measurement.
{"formula": "Na6Si3OS8", "space_group": "P2_1/c", "property": "the band gap in the modified Becke–Johnson potential, a semilocal stand-in for a hybrid", "method": {"name": "the mBJ potential, starting from the crystal as relaxed in r²SCAN", "program": "VASP 6.6.1", "run_in": "mBJ", "in_general": "Tran and Blaha's potential (2009) is made for gaps. It is self-consistent on the ground state's structure and magnetic order, without spin–orbit coupling. In our tests against measured gaps, it erred by 0.2 eV without bias for 29 common s–p semiconductors, where r²SCAN was 0.55 too low. mBJ averaged 0.7 too low for wide-gap insulators, 0.4 for empty d shells and 1.3 for copper(I). Open d shells can be far off. VASP gives the potential and its levels, and our own scripts find the band edges.", "caveats": ["The authors of mBJ fitted its two parameters to the measured band gaps of 23 solids, and this crystal may have been among them."]}, "structure": {"cell": {"a": 6.798, "b": 14.33, "c": 17.489, "beta": 112.23}, "sites": [["Na", "4e", 0.0105, 0.0744, 0.0888], ["Na", "4e", 0.0712, 0.6521, 0.8626], ["Na", "4e", 0.1024, 0.1861, 0.3256], ["Na", "4e", 0.2739, 0.0622, 0.5277], ["Na", "4e", 0.3485, 0.5011, 0.2919], ["Na", "4e", 0.4592, 0.1726, 0.9869], ["Si", "4e", 0.1911, 0.6462, 0.6509], ["Si", "4e", 0.3043, 0.643, 0.1246], ["Si", "4e", 0.4884, 0.2321, 0.1754], ["O", "4e", 0.1874, 0.7417, 0.1295], ["S", "4e", 0.0869, 0.5381, 0.1229], ["S", "4e", 0.1026, 0.1164, 0.843], ["S", "4e", 0.2092, 0.2464, 0.072], ["S", "4e", 0.2464, 0.6757, 0.3417], ["S", "4e", 0.2863, 0.5622, 0.574], ["S", "4e", 0.4116, 0.141, 0.2603], ["S", "4e", 0.4179, 0.6357, 0.0301], ["S", "4e", 0.4365, 0.6289, 0.775]], "relaxed_in": "r²SCAN", "starting_structure": "a measured one from the Crystallography Open Database"}, "values": {"band_gap_in_mBJ_in_eV": 4.75, "excess_of_the_least_direct_gap_over_the_band_gap_in_mBJ_in_eV": 0}, "notes_on_the_results": {"notes": ["Band gap in mBJ, by VASP, on the structure that r²SCAN gave: 4.75 eV, direct, at the zone-boundary point k = (0.5, 0, 0). Here k is in the reciprocal axes of the conventional cell.", "The potential's strength c, which follows from the cell's mean of |∇ρ|/ρ, is 1.32. Becke and Johnson's own potential has c = 1.", "Band gap in r²SCAN itself, by our DFT code in the ground state: 4.09 eV, indirect, from the zone-boundary point k = (0.5, 0, 0) to Γ."]}, "run_times": {"this_calculation": ["VASP, mBJ ground state and band-edge search (72 atoms, 8 k-points): 2.9 h on 16 vCPUs (Intel Xeon)."]}}